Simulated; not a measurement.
{"formula": "MoSb2O6", "space_group": "P-1", "property": "orbital make-up of the electronic states", "method": {"name": "r²SCAN, with Löwdin's projections of the states", "program": "our DFT code", "known_error": "In our tests on 61 crystals, our DFT code and VASP agreed within 0.05 eV on a centre and 1 point on a share nine times in ten, but another choice of orbitals often changes a share by 10 to 60% of itself, and typically moves a centre by 0.1 eV, or by 0.3 for an early metal's d and 0.7 for a metal's p."}, "notes": ["Our DFT code projects the states on free atoms' orbitals, made orthogonal by Löwdin's method, and our own script averages over energy, so counts and shares are approximate.", "A shell's centre is the mean energy of the middle 80% of its filled states, over all its element's atoms, and its marks are the means around their 10% and 90% points. Its count includes its share of the bonds, so a formally empty shell has one too.", "What a shell has below the lowest energy that is counted, as in the 2s bands of N, O and F, is left out, so its count can be short.", "Energies are from the valence-band top, and states are counted down to −12 eV, or −17 for Sb 5s. A shell may have gaps between its marks, so its centre is a mean and needn't be a level. Weight in a distant band can pull a mark far out, and the centre too.", "The shares of the highest filled and the lowest empty state are means over any states that are degenerate with them. Those within 0.3 eV can differ, since a flatter band nearby can outweigh that state.", "The rest of the states lies in shells that aren't named, such as most elements' outer s, or in no orbital, as between the atoms. Most metals' empty p shells aren't projected on, so their neighbours' counts and shares take in part of that weight.", "These states are calculated without spin–orbit coupling, which would split Sb 5p.", "The remaining notes are on the crystal's structure and ground state.", "The gap in r²SCAN is typically 20 to 30% too narrow, by our tests."], "values": {"filled_shells": {"Mo 4d": {"electrons_per_atom": 3.4, "centre_eV": -4.96, "lower_mark_eV": -6.5, "upper_mark_eV": -2.9}, "Sb 5s": {"electrons_per_atom": 1.6, "centre_eV": -5.84, "lower_mark_eV": -9.3, "upper_mark_eV": -0.4}, "Sb 5p": {"electrons_per_atom": 1.5, "centre_eV": -3.53, "lower_mark_eV": -6.0, "upper_mark_eV": -0.5}, "O 2p": {"electrons_per_atom": 4.9, "centre_eV": -3.25, "lower_mark_eV": -6.4, "upper_mark_eV": -1.3}}, "shares_within_0.3_eV_of_the_valence_band_top_percent": {"O 2p": 56, "Sb 5s": 22, "Sb 5p": 18, "Mo 4d": 2, "the rest": 2}, "shares_within_0.3_eV_of_the_conduction_band_bottom_percent": {"Mo 4d": 65, "O 2p": 30, "Sb 5p": 2, "the rest": 3}, "shares_of_the_highest_filled_state_percent": {"O 2p": 55, "Sb 5s": 24, "Sb 5p": 18, "Mo 4d": 1, "the rest": 2}, "shares_of_the_lowest_empty_state_percent": {"Mo 4d": 67, "O 2p": 29, "Sb 5p": 1, "the rest": 3}}, "structure": {"cell": {"a": 7.534, "b": 7.561, "c": 10.18, "alpha": 70.37, "beta": 70.96, "gamma": 83.29}, "sites": [["Mo", "2i", 0.2229, 0.2765, 0.0152], ["Mo", "2i", 0.2725, 0.7799, -0.001], ["Sb", "2i", 0.0614, 0.1256, 0.6752], ["Sb", "2i", 0.1314, 0.5622, 0.6706], ["Sb", "2i", 0.3806, 0.9202, 0.3349], ["Sb", "2i", 0.4228, 0.3717, 0.3332], ["O", "2i", 0.0219, 0.7345, 0.9405], ["O", "2i", 0.0841, 0.728, 0.1856], ["O", "2i", 0.1278, 0.798, 0.4325], ["O", "2i", 0.1953, 0.3739, 0.5638], ["O", "2i", 0.2363, 0.0232, 0.9413], ["O", "2i", 0.2437, 0.0831, 0.183], ["O", "2i", 0.2568, 0.4689, 0.0643], ["O", "2i", 0.2724, 0.4, 0.8133], ["O", "2i", 0.3088, 0.1146, 0.4353], ["O", "2i", 0.3859, 0.6879, 0.5611], ["O", "2i", 0.3983, 0.7556, 0.8162], ["O", "2i", 0.469, 0.7628, 0.0596]], "relaxed_in": "r²SCAN", "starting_structure": "a measured one from the Crystallography Open Database"}, "ground_state": {"method": "r²SCAN", "program": "our DFT code", "energy_above_hull_meV_per_atom": 0, "magnetic_order": "none"}, "run_times": {"this_property": ["Our DFT code, r²SCAN single point with density of states (36 atoms, 48 k-points, 384-point k-mesh for the density of states): 2.7 min on 16 vCPUs (AMD EPYC)."]}}